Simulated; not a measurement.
{"formula": "Sr4Pt2Bi5", "space_group": "P2/m", "property": "relaxed structure and formation energy", "method": {"name": "r²SCAN+rVV10", "program": "our DFT code"}, "notes": ["A learned potential took the relaxation's first steps, and DFT finished it. No distortion of lower symmetry was looked for, except any that an order of spins or orbitals brings, so the crystal may be unstable against one.", "The values with spin–orbit coupling rest on a further run, with no atom moved. All the others leave it out. In our tests on six compounds, our DFT code and VASP differed by 0.01 eV per atom on average in the coupling's effect on the formation energy.", "The hull is built from a list of measured and predicted phases of these elements, in the same method. Most of those were relaxed by a learned potential and then loosely by DFT, which in a few left the potential's cell as it was.", "In our tests the cohesive energies of 22 transition metals missed by 0.4 eV per atom on average, and a compound carries its elements' errors in proportion.", "Without spin–orbit coupling, which lowers free atoms of Tl, Pb, Bi and Po, the cohesive energy is too high.", "The states at the Fermi level are averaged over about 0.1 eV.", "A label such as Sr1 counts that element's sites, in the structure's order.", "The formation energy is relative to fcc Sr (ferromagnetic in r²SCAN+rVV10, unlike the real metal; the moments lower that metal by about 8 meV per Sr atom), fcc Pt and rhombohedral Bi.", "Our list of phases has no other structure of this formula, so none was compared."], "values": {"formation_energy_eV_per_atom": -0.808, "energy_above_hull_meV_per_atom": 55, "cohesive_energy_eV_per_atom": 3.79, "band_gap_eV": 0.0, "states_at_fermi_level_per_eV_per_atom": 0.39, "unenhanced_sommerfeld_coefficient_mJ_per_K2_per_mol_of_atoms": 0.93, "density_g_per_cm3": 8.7, "volume_Å3_per_atom": 30.99, "magnetic_order": "none", "formation_energy_with_spin_orbit_eV_per_atom": -0.791, "band_gap_with_spin_orbit_eV": 0.0, "states_at_fermi_level_with_spin_orbit_per_eV_per_atom": 0.4, "dimensions_of_bonding": 3, "is_polar": false, "nearest_neighbours_Å": {"Pt–Pt": 2.68, "Pt–Bi": 2.73, "Bi–Bi": 3.15, "Sr–Pt": 3.28}, "neighbours": {"Sr1": "4 Pt (2 at 3.28 and 2 at 3.39 Å) and 6 Bi (2 at 3.55, 2 at 3.60 and 2 at 3.62 Å)", "Sr2": "2 Pt at 3.37 Å and 8 Bi at 3.43 to 3.57 Å", "Pt": "1 Pt at 2.68 Å, 2 Bi at 2.73 and 2.76 Å and 6 Sr (2 at 3.28, 2 at 3.37 and 2 at 3.39 Å)", "Bi1": "4 Bi (2 at 3.24 and 2 at 3.29 Å) and 4 Sr at 3.43 Å", "Bi2": "1 Pt at 2.73 Å, 2 Bi at 3.20 and 3.24 Å and 6 Sr (2 at 3.46, 2 at 3.60 and 2 at 3.62 Å)", "Bi3": "1 Pt at 2.76 Å, 2 Bi at 3.15 and 3.29 Å and 6 Sr (2 at 3.50, 2 at 3.55 and 2 at 3.57 Å)"}, "shortest_distances_of_other_pairs_Å": {"Sr–Sr": 3.99}, "lowest_mixture_of_other_formulas": [{"formula": "SrPtBi", "space_group": "Pnma", "share_of_atoms": 0.545, "formation_energy_eV_per_atom": -0.868, "structure_is_from": "Alexandria"}, {"formula": "Sr2Bi3", "space_group": "Pnna", "share_of_atoms": 0.455, "formation_energy_eV_per_atom": -0.855, "structure_is_from": "the Materials Project"}], "energy_above_that_mixture_meV_per_atom": 55}, "structure": {"cell": {"a": 7.839, "b": 4.624, "c": 9.406, "beta": 91.12}, "sites": [["Sr", "2m", 0.2708, 0, 0.5889], ["Sr", "2m", 0.2825, 0, 0.1366], ["Pt", "2n", 0.4152, 0.5, 0.3749], ["Bi", "1b", 0, 0.5, 0], ["Bi", "2n", 0.069, 0.5, 0.3411], ["Bi", "2n", 0.3829, 0.5, 0.8619]], "relaxed_in": "r²SCAN+rVV10", "before_relaxation": {"source": "a calculated one from the Alexandria database", "space_group": "P2/m", "cell": {"a": 8.003, "b": 4.699, "c": 9.431, "beta": 90.5}, "sites": [["Sr", "2m", 0.273, 0, 0.5895], ["Sr", "2m", 0.284, 0, 0.137], ["Pt", "2n", 0.4111, 0.5, 0.3782], ["Bi", "1b", 0, 0.5, 0], ["Bi", "2n", 0.0698, 0.5, 0.3407], ["Bi", "2n", 0.3848, 0.5, 0.8623]]}}, "notes_on_the_results": {"notes": ["No lower state came from starting with parallel or opposed spins."], "on_the_method": {"known_error": "On compounds with a large volume per atom in our tests, it missed measured formation enthalpies by 0.06 eV per atom and volumes by 1.7% on average. Its competing phases and elements may have used any of our builds. Put on one zero, their energies agreed within 0.13 meV per atom in nine of ten, but about one magnetic run in fifty ended in another state."}}, "run_times": {"relaxation_and_ground_state": ["The learned potential PET-MAD, first guess at the structure, which DFT may not use (11 atoms): 11 s on 4 vCPUs (AMD EPYC).", "Our DFT code, r²SCAN+rVV10 single point, 2 runs (11 atoms): 14 s (96 k-points, light settings) and 18 s (32 k-points, spin-polarised) on 4 vCPUs (AMD EPYC).", "Our DFT code, r²SCAN+rVV10 single point, 9 runs: from 11 s (11 atoms, 96 k-points, spin-polarised, light settings) to 18 s (11 atoms, 256 k-points) on 16 vCPUs (AMD EPYC), summing to 2.1 min.", "Our DFT code, r²SCAN+rVV10 relaxation (11 atoms, 108 k-points, 5 steps): 11 s on 16 vCPUs (AMD EPYC).", "Our DFT code, r²SCAN+rVV10 single point with band energies (11 atoms, 140 k-points, bands at 195 k-points): 21 s on 16 vCPUs (AMD EPYC).", "Our DFT code, r²SCAN+rVV10 single point with density of states (11 atoms, 72 k-points, 576-point k-mesh for the density of states): 16 s on 16 vCPUs (AMD EPYC).", "Our DFT code, r²SCAN+rVV10+SOC single point with density of states (11 atoms, 72 k-points, 576-point k-mesh for the density of states): 59 s on 16 vCPUs (AMD EPYC).", "Together these used 64 vCPU-minutes."]}}